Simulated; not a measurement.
{"formula": "Zr2GaAl5", "space_group": "Pbam", "property": "plasma frequency and Fermi velocity", "method": {"name": "r²SCAN", "program": "The DFT code and BoltzTraP2 26.3.1", "known_error": "In our tests on 28 metals, its plasma frequencies missed the measured ones by 13% in the median and were mostly too high, most of all in the magnets Fe and FeSn, at 1.7 and 2.6 times the measured."}, "notes": ["BoltzTraP2 interpolated the bands from 6463 irreducible k-points. The sums over the Fermi surface are at 300 K, without spin–orbit coupling. The plasma frequency is Drude's, unscreened. All electrons are taken to have one mean free path λ, which isn't calculated. Correlations that make electrons heavier are left out."], "values": {"plasma_frequency_eV": 6.24, "rms_fermi_velocity_1e5_m_per_s": 7.93, "resistivity_times_mean_free_path_1e-16_ohm_m2": 10.8, "lowest_plasma_frequency_eV": 5.94, "highest_plasma_frequency_eV": 6.41, "resistivity_times_mean_free_path_along_best_axis_1e-16_ohm_m2": 10.5, "resistivity_times_mean_free_path_along_worst_axis_1e-16_ohm_m2": 11.4}, "structure": {"cell": {"a": 5.766, "b": 11.54, "c": 4.084}, "sites": [["Zr", "4g", 0.2473, 0.1242, 0], ["Ga", "2b", 0, 0, 0.5], ["Al", "2d", 0, 0.5, 0.5], ["Al", "4g", 0.2469, 0.3737, 0], ["Al", "4h", 0.0009, 0.7494, 0.5]], "relaxed_in": "r²SCAN", "starting_structure": "a calculated one from the Alexandria database"}, "ground_state": {"method": "r²SCAN", "program": "dft", "energy_above_hull_meV_per_atom": 37, "magnetic_order": "none"}, "notes_on_the_results": {"notes": ["The plasma frequency is 6.41 eV along a, 6.34 along b and 5.94 along c, with a root mean square of 6.24. On their own k-mesh, these sums have 0.40 states per eV and atom at the Fermi level.", "The resistivity times λ is 10.5 × 10⁻¹⁶ Ω m² along b, 10.5 along a and 11.4 along c, with a harmonic mean of 10.8."]}, "run_times": {"this_property": ["r²SCAN single point with band energies, 16 runs (16 atoms, 180 k-points): from 9 s (bands at 60 k-points) to 41 s (bands at 1,292 k-points) on 16 vCPUs (AMD EPYC), summing to 6.9 min.", "BoltzTraP2, band interpolation and Boltzmann transport, 5 runs (16 atoms): from 9 s (9 bands, 60 irreducible k-points) to 48 s (10 bands, 2,376 irreducible k-points) on 4 vCPUs (AMD EPYC), summing to 96 s.", "BoltzTraP2, band interpolation and Boltzmann transport (16 atoms, 11 bands, 6,463 irreducible k-points): 3.2 min on 32 vCPUs (AMD EPYC).", "Together these used 3.6 vCPU-hours."]}}